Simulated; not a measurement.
{"formula": "C8H24Cl2S2Sb2Sn", "space_group": "P2_1/c", "property": "Mössbauer parameters", "of": {"nucleus": "121Sb"}, "method": {"name": "r²SCAN+rVV10", "program": "dft", "known_error": "In our tests its isomer shifts missed 16 measured ones by 0.5 mm/s on average, and its quadrupole couplings missed 83 measured ones of various elements, three of them Sb's, by 10% in the median."}, "notes": ["The parameters are for atoms at rest. Velocities are for the γ ray of 37.13 keV. The coupling is eQVzz, for the ground level's tabulated quadrupole moment Q of −543 mb (Stone, IAEA, INDC(NDS)-0833, 2021).", "The isomer shift is against InSb, from the density at the nucleus by a straight line that is fitted to the measured shifts of 16 sites. In our tests that line put InSb itself at +0.47 mm/s, and not at zero. How well it ranks similar crystals hasn't been tested.", "Spin–orbit coupling is left out, which can move the gradients at and beside Sn and Sb. In our tests it moved some heavy elements' by next to nothing, and Bi's in Bi₂Se₃ by over half.", "The remaining notes are on the crystal's structure and ground state.", "In a crystal of molecules, the gap in r²SCAN+rVV10 was typically 35 to 45% narrower than by G₀W₀ in our tests."], "structure": {"cell": {"a": 9.051, "b": 9.94, "c": 12.466, "beta": 127.86}, "sites": [["Sn", "2a", 0, 0, 0], ["C", "4e", 0.1539, 0.0819, 0.9366], ["C", "4e", 0.2181, 0.044, 0.4543], ["C", "4e", 0.283, 0.5981, 0.2254], ["C", "4e", 0.4724, 0.7483, 0.5747], ["Sb", "4e", 0.2482, 0.6442, 0.0449], ["H", "4e", 0.0605, 0.1407, 0.8443], ["H", "4e", 0.2618, 0.1463, 1.0187], ["H", "4e", 0.1576, 0.1136, 0.4854], ["H", "4e", 0.2375, 0.4942, 0.216], ["H", "4e", 0.1296, 0.0327, 0.3445], ["H", "4e", 0.2153, -0.0005, 0.9183], ["H", "4e", 0.1987, 0.6676, 0.2348], ["H", "4e", 0.3569, 0.0779, 0.4931], ["H", "4e", 0.4308, 0.6085, 0.3105], ["H", "4e", 0.3967, 0.2032, 0.3447], ["H", "4e", 0.4504, 0.7523, 0.4785], ["H", "4e", 0.4666, 0.6457, 0.602], ["S", "4e", 0.03, 0.2428, 0.1127], ["Cl", "4e", 0.3213, 0.5608, 0.733]], "relaxed_in": "r²SCAN+rVV10", "starting_structure": "a measured one from the Crystallography Open Database"}, "values": {"sites": {"Sb": {"isomer_shift_mm_per_s": 3.07, "quadrupole_coupling_mm_per_s": -5.77, "Vzz_1e21_V_per_m2": 13.2, "asymmetry": 0.22, "Vzz_axis": "towards a neighbouring S"}}}, "ground_state": {"method": "r²SCAN+rVV10", "program": "dft", "energy_above_hull_meV_per_atom": 110, "magnetic_order": "none"}, "notes_on_the_results": {"notes": ["By Löwdin's projections, Sb's valence shell holds 1.24 s and 2.34 p electrons, of which the p orbital along the axis of Vzz holds 0.74 electrons, and the two across it 0.80 each on average. These counts move charge from anions to cations, so they compare only between sites with like neighbours, and to about 0.03 electron. In our tests an imbalance of under 0.2 electron followed the gradient poorly. In a few test crystals an s electron was worth about −19 mm/s of shift, and a p electron +1.", "The remaining notes are on the crystal's structure and ground state.", "Its volume ends 7% smaller than in the measured structure from which it began. The calculation leaves out thermal and zero-point expansion."]}, "run_times": {"this_property": ["r²SCAN+rVV10 single point with electric field gradients (78 atoms, 54 k-points): 34 s on 16 vCPUs (Intel Xeon).", "r²SCAN+rVV10 single point (78 atoms, 54 k-points): 40 s on 16 vCPUs (AMD EPYC).", "Together these used 20 vCPU-minutes."]}}